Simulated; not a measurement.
{"material": "amorphous Hf₅₆Al₂₄Y₂₀ oxynitride with 17% N", "nominal_atomic_percent": {"Al": 9.09, "Hf": 21.21, "N": 10.56, "O": 51.57, "Y": 7.57}, "how_its_cells_were_made": "The learned potential PET-MAD-S 1.6 cooled 6 melts of about 100 atoms (starting temperature 4400 to 4500 K) at 97 to 99 K/ps, with its pressure corrected to DFT's, to 45% of their starting temperature, and then to 300 K in a few ps. VASP, in r²SCAN+rVV10 without spin, then relaxed each glass's atoms and volume at 0 K. Springs kept the hot anions from pairing. So fast a quench leaves more disorder than a real glass has, and the composition may really crystallise or unmix.", "cell": "Number 4 of 6. One cell's values scatter about the glass's.", "atoms_in_the_cell": {"Al": 9, "Hf": 21, "N": 10, "O": 51, "Y": 7}, "structure": {"method": "A learned potential's quench, last relaxed in r²SCAN+rVV10 by our DFT code.", "cubic_cell_side_angstrom": 10.723, "positions_angstrom": {"Al": [[6.37, 4.09, 4.75], [4.21, 6.76, 9.49], [0.81, 4.61, 0.47], [7.99, 2.61, 6.53], [5.4, 7.67, 3.04], [1.06, 6.11, 3.25], [8.04, 6.89, 4.17], [0.01, 10.32, 10.67], [8.66, 0.95, 3.93]], "Hf": [[2.74, 9.12, 3.48], [3.85, 4.64, 1.59], [3.24, 3.93, 4.66], [5.35, 1.28, 4.4], [9.01, 4.01, 3.19], [9.71, 2.05, 0.63], [1.72, 9.02, 7.86], [7.27, 0.83, 9.49], [1.87, 5.23, 7.98], [10.01, 6.95, 6.92], [0.19, 3.45, 5.64], [2.15, 7.63, 0.53], [4.79, 10.15, 0.68], [10.36, 9.35, 4.37], [9.79, 0.0, 7.44], [7.13, 8.14, 8.86], [7.87, 9.82, 1.49], [7.29, 9.49, 5.61], [1.55, 1.87, 8.73], [7.13, 6.28, 0.98], [6.6, 2.72, 1.37]], "N": [[9.02, 10.66, 5.55], [4.89, 4.84, 5.47], [9.11, 7.83, 5.33], [8.97, 0.08, 10.62], [0.67, 5.59, 9.6], [9.29, 10.1, 2.88], [3.26, 8.81, 1.61], [6.44, 0.67, 0.92], [9.07, 2.7, 4.93], [0.53, 1.9, 6.99]], "O": [[1.93, 4.6, 6.02], [7.35, 3.98, 7.53], [3.07, 8.22, 9.43], [7.73, 5.17, 4.46], [0.51, 8.72, 0.27], [5.68, 1.51, 8.45], [3.46, 0.8, 0.49], [3.9, 2.17, 5.71], [10.57, 5.08, 4.02], [2.67, 5.37, 3.28], [10.3, 3.82, 1.53], [7.99, 8.2, 0.06], [7.57, 4.48, 1.85], [0.89, 6.21, 1.47], [3.92, 3.01, 2.92], [3.81, 0.21, 3.6], [7.0, 0.17, 3.87], [2.73, 0.37, 7.86], [10.3, 4.89, 7.07], [8.6, 1.67, 7.93], [8.52, 5.53, 10.51], [6.53, 7.83, 4.46], [6.04, 8.25, 7.15], [0.68, 9.85, 6.31], [5.27, 3.83, 0.47], [3.4, 6.05, 0.14], [8.26, 7.06, 2.44], [5.64, 10.62, 5.89], [0.61, 0.91, 0.95], [1.51, 2.57, 4.32], [8.51, 6.78, 8.26], [5.37, 6.14, 2.17], [0.01, 2.86, 9.77], [1.35, 7.08, 7.11], [6.02, 8.84, 1.88], [6.33, 2.88, 3.41], [4.04, 7.8, 4.12], [2.79, 3.41, 8.4], [1.28, 10.53, 3.8], [3.85, 5.92, 8.01], [5.89, 6.85, 9.88], [0.63, 10.67, 9.04], [1.08, 7.83, 3.73], [2.22, 3.64, 0.92], [10.33, 8.54, 8.24], [7.91, 2.64, 10.4], [6.41, 2.53, 5.79], [8.63, 2.05, 2.4], [5.8, 9.72, 9.64], [7.86, 9.92, 7.94], [3.29, 8.91, 6.59]], "Y": [[9.91, 7.17, 10.18], [4.54, 7.05, 6.09], [9.0, 4.22, 8.9], [4.73, 10.29, 7.76], [5.06, 3.41, 7.49], [2.31, 1.62, 2.15], [2.1, 0.81, 5.64]]}}, "density": {"method": "The volume that VASP's r²SCAN+rVV10 gave after the learned potential's quench.", "known_error": "It was 4% from the measured density (root mean square) in 45 oxide glasses and dense films.", "g_per_cm3": 7.5}, "thermal_conductivity": {"method": "Calculated by the harmonic theory of Allen and Feldman, in r²SCAN+rVV10 without spin, by our plane-wave PAW DFT code. That relaxed the cell's atoms again at its volume, to 0.003 eV/Å, and found its force constants by perturbation theory, at 500 eV and Γ. They were interpolated to 4×4×4 wavevectors, with the long-ranged forces of the Born charges. A mode's diffusivity sums its couplings to the others by the heat flux, and we gave that sum's delta function a Gaussian's standard deviation of 1.2 meV, which is four spacings of the lower half of the modes. The modes have Bose–Einstein statistics, and the structure is frozen at every temperature. Anharmonicity, the long free paths of sound waves, any electrons' heat and a film's interfaces are left out.", "known_error": "It usually reads low, and it failed its check on films. For about 55 bulk oxide glasses at room temperature, it gave a median 0.8 of the measured value, and 0.65 to 1.1 for eight in ten. About a quarter of those were measured as diffusivities, which we multiplied by our own heat capacities. For 19 oxide and nitride films the median was 0.8 too, but that range was 0.5 to 1.6, and it predicted the changes between one laboratory's films no better than assuming none. In–Zn and In–Ga–Zn oxides read 0.45 to 0.75, and no oxide of Hf or Zr could be checked. Other temperatures are nearly unchecked, and the cold values can be much lower still, as Si₃N₄'s was at 100 K.", "at_300_k_w_per_m_k": 0.792, "along_x_y_and_z_at_300_k_w_per_m_k": [0.838, 0.775, 0.764], "by_temperature_w_per_m_k": {"100 K": 0.389, "150 K": 0.536, "200 K": 0.648, "250 K": 0.732, "300 K": 0.792, "400 K": 0.87, "500 K": 0.914, "600 K": 0.94}}, "dielectric_response": {"method": "Perturbation theory in r²SCAN+rVV10 by our DFT code, on a shifted 2×2×2 mesh, with the ions' part from the harmonic modes at Γ. One soft mode can dominate that part in a cell.", "known_error": "These weren't themselves checked against measurements. In 356 oxide cells both constants were a median 2% above those of a method in VASP, whose static constant erred by about 25% against measured oxides. That one was 1.6 to 1.8 times too high for five of nine films with much La or Zr, and only 0.4 to 0.6 of the four highest measured constants, those of Nb₂O₅, SrTa₂O₆, LaLuO₃ and a bismuth borate.", "electronic_dielectric_constant": 4.36, "static_dielectric_constant": 19.6, "mean_born_charges_e": {"Al": 2.91, "Hf": 4.75, "N": -2.93, "O": -2.43, "Y": 3.88}}, "run_times": ["r²SCAN+rVV10 relaxation, perturbation theory with a field and Allen–Feldman sums in our DFT code (98 atoms): 709 s on 16 vCPUs (AMD EPYC)."]}